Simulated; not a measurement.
{"film": "amorphous In–Ga–Zn oxide (In:Ga:Zn = 10:1:1)", "defect": "one F in place of an O", "series": "F atoms in place of O in amorphous In–Ga–Zn oxide (In:Ga:Zn = 10:1:1), from site to site", "method": "Plane-wave PAW DFT in our DFT code, at the one k-point (¼, ¼, ¼) and at the film's own fixed lattice. r²SCAN found the structures, with the middle of a smooth cutoff at 330 eV in the searches and then at 540 eV. HSE06, DD-PBE0 and HISS are single points at those structures, at 510 eV. DD-PBE0 has 1/ε∞ = 0.25 of exact exchange, by the film's calculated ε∞, and HISS is a double range-separated hybrid. An even number of electrons was relaxed without spin, and then tested for a lower magnetic state in r²SCAN, but not in the hybrids. \"HSE06, relaxed\" is no single point, but has each structure converged again in HSE06. At each charge DFT relaxed starting structures about the site. Where a first round of those gave a form of the wanted sort, with an even number of electrons, a learned potential proposed more. The lowest form of that sort was taken, which needn't be the lowest in the cell. Where hops were searched, it then settled, step by step, into any lower minimum that it reaches with its charge kept, either over less than 0.2 eV or, if that minimum is no hop away, by a way no higher than its lowest hop. The film wasn't annealed about it. At +1 it's the ion F⁻ at the chosen O's site, or within 2.5 Å of it. At −1, r²SCAN searched for a form that traps two further electrons on metals, of which one lies within 4.2 Å of that site or of the ion. Where there is none, or the level (+1/−1) lies over the conduction edge, it's a shallow donor as far as this search shows, and any such trap is at most metastable. Its starts had the ion at or beside its site, so that form and level are for an ion that has had no time to diffuse away. Parting into a neutral vacancy and a distant ion is often lower, and is estimated apart, where both were calculated. That adds the vacancy's formation energy to that of the added ion that is its cell's lowest in r²SCAN, with no interaction or barrier. Charge 0 wasn't searched, since all three traps of one electron that we tested gave it to the band in a larger cell. A formation energy has the Fermi level at the same method's conduction edge, counts F from ½F₂ and O from ½O₂ at rest, and has Kumagai and Oba's correction for a charge's images. A level (q/q′) is the Fermi level at which those charges' lowest forms tie. Unless they say otherwise, levels are counted from the same method's conduction edge in the perfect cell, with its atoms at rest, so a positive one is in the band. The valence edge is that cell's highest filled level, and a level under it means that the holes would rather be in the band. Two charges' forms may lie at different places, and what is calculated from both then includes the energy of that move. The edges are from a 2×2×2 mesh through Γ. Electrons that spread over more than a quarter of the atoms are the band's, and give no value. Atoms' charges and spins, lengths and harmonic wavenumbers are r²SCAN's, the last with all but the defect's own atoms held. A free energy adds the ideal gases, those atoms' modes and an O₂'s spin states, less the chosen O's three modes for each O of the film that those atoms include or replace, and no other change in the film's vibrations or edges. To see whether the glass itself had relaxed, each of r²SCAN's forms was undone and relaxed, which can miss a gain. A form one hop away wasn't, and may include one. It's the end of a hop that was recorded, and others may end lower. In, Ga and Zn count as bonded to O, F or N within 2.65, 2.35 and 2.5 Å, and to Cl within 0.35 more. Two anions are bonded within 2.1 Å, or 2.3 with Cl. A metal's count of O leaves out an added O₂. Its bond to O is broken or made if it passes that length by 0.15 Å on both sides. Coordinates are in Å from the middle of the defect's anions, or from the O that has most of a lone hole, as are a form's distances to the chosen site and to other forms. The film's change leaves out any atom that is added or taken out, with its bonds.", "film's_making": "The film is modelled by 7 cubic, periodic and stoichiometric cells of 177 atoms, with no surface and no hydrogen of their own. A learned potential cooled each from a melt, at 30 K/ps from 1,900 to 700 K, at no pressure. Most compositions were cooled more slowly, but those like this one then tend to crystallise. 1 more of this film's cells was dropped for beginning to crystallise. r²SCAN relaxed the cells to zero pressure, though a cube keeps a shear stress of about 1 GPa, and aged them: it put a vacancy (neutral, and +2) or a proton at each O, or a hydride beside each metal atom, relaxed, undid that and relaxed again, and kept any form that was over 0.04 eV lower with no O–O or metal–metal bond. A wider search can still find lower ones. A sputtered or ALD film isn't made so, and its structure may differ.", "known_errors": "At 30 sites of ten such defects in three compositions, r²SCAN's search was repeated with up to twice the starts and other random shakes. Of their 55 forms, 51 kept their energy within 0.05 eV. The other four differed by 0.3 to 0.5 eV (20 to 35% of r²SCAN's mean gap), two each way, so a search can miss a lower form. The two that fell were among the five traps beside F or Cl, so the level (+1/−1) may well be too high, there by 0.15 eV. In cells four times as large, relaxed again in r²SCAN at the lower cutoff and with no new search, 55 formation energies moved by 0.13 eV, and 39 levels by 0.12 (root mean squares; both about 9% of that gap). Those of charged added O, of two holes and of two trapped electrons moved by up to 0.5. At the same structures, 16 r²SCAN levels differed in VASP by 0.04 eV, and 47 formation energies by 0.08 (root mean squares; 3 and 6% of that gap). From each method's conduction edge, 27 two-electron levels of added O, and of N, F or Cl in an O's place, lay on average 0.60 eV higher in r²SCAN than in the RPA with G₀W₀'s edge, and 0.42 higher in HSE06 (20 and 14% of G₀W₀'s gap). DD-PBE0's and HISS's differed from the RPA's by 2 and 4% of it (root mean squares).", "lab_check": "No energy or level of this defect in an amorphous film was compared with a measurement, so those and their trends with composition are unchecked. In crystals, the enthalpies of making ZnF₂ and GaF₃ from their metals' oxides and F₂, with O₂ given off, were compared with measured ones, at 298 K and with r²SCAN's harmonic modes. HSE06's were 2.5% off (0.05 eV for each F; a root mean square), within our bar of 0.2 eV, r²SCAN's and DD-PBE0's 3%, and HISS's 6%. In crystalline In₂O₃ and ZnO, r²SCAN's search found no form that traps further electrons. That agrees with measured films of In₂O₃ and (Mg,Zn)O, in which F is a shallow donor, though most of their F gives no carrier. HSE06's gap of amorphous InGaZnO₄ is 21% under measured ones, and DD-PBE0's and HISS's are 8 to 9% over.", "cell": {"atoms": "In60 Ga6 Zn6 O105", "side_Å": 13.24, "film's_density_g/cm³": 6.57}, "site": "cell 3, site 87 (In4), an O that was chosen at random, apart from its cell's others", "that_O_in_the_perfect_film": {"its_metals_(and_how_many_O_each_has)": "In at 2.11 Å (5 O), In at 2.18 Å (6 O), In at 2.20 Å (5 O), In at 2.44 Å (7 O)", "Bader_charge_e": -1.3, "electron's_potential_energy_over_the_mean_at_O_eV": 0.02, "atoms_within_3.5_Å_of_it_xyz": "O 0.00 0.00 0.00; In 1.27 0.14 -1.68; In 0.91 0.30 1.97; In -1.55 -1.14 -1.06; In -0.99 2.20 -0.38; O 0.19 2.25 1.50; O -2.27 0.76 -1.63; O -0.30 -0.71 -2.80; O 0.19 1.92 -2.32; O 1.68 -2.17 -1.32; O 2.20 -1.54 1.59; O -2.94 -1.21 0.48; Ga 1.65 -2.89 0.39; O 2.85 1.18 1.38; O -0.38 -0.82 3.26"}, "cell's_gap_eV": {"r²SCAN": 0.88, "HSE06": 1.93, "DD-PBE0": 2.62, "HISS": 2.84, "HSE06, relaxed": 2.02}, "calculated_static_permittivity_in_the_correction": 14.6, "charges": [{"charge": "+1", "starting_structures": "23", "it_is": "a fluoride ion", "its_anions": [{"atom": "F", "its_metals_(and_how_many_O_each_has)": "In at 2.19 Å (4 O), In at 2.30 Å (5 O), In at 2.58 Å (5 O)", "Bader_charge_e": -0.81}], "from_the_chosen_site_Å": 0.27, "film's_change": {"furthest_move": "In by 0.44 Å", "bonds_made": "1 In–O"}, "atoms_within_3.5_Å_xyz": "F 0.00 0.00 0.00; In 1.15 0.24 -1.85; In 0.90 0.54 2.05; In -1.97 -1.01 -1.33; O 0.08 2.37 1.39; In -1.11 2.56 -0.42; O 1.58 -1.94 -1.38; O -0.52 -0.48 -2.81; O 2.10 -1.27 1.55; O -2.34 1.06 -1.59; O 0.15 2.11 -2.24; Ga 1.55 -2.64 0.36; O -2.98 -0.94 0.48; O -0.42 -0.56 3.29; O 2.78 1.44 1.39; O -0.05 -3.39 0.81", "its_own_atoms'_wavenumbers_cm⁻¹": [339, 212, 194], "formation_energy_eV": {"r²SCAN": -1.84, "HSE06": -1.7, "DD-PBE0": -1.4, "HISS": -1.37, "HSE06, relaxed": -1.64}, "of_which_the_images'_correction_in_r²SCAN_eV": 0.09, "to_add_for_a_free_energy_eV": {"against": "1 bar of F₂ and 0.2 bar of O₂", "100 °C": -0.07, "250 °C": -0.1, "400 °C": -0.13}}, {"charge": "−1", "starting_structures": "32, of which 32 shared their charge with a band, or had no bond to hold it", "no_form": "r²SCAN found none here, and the hybrids weren't tried."}], "levels_from_the_conduction_edge_eV": "None was found: in r²SCAN no form kept further electrons at the defect, so there it's probably a shallow donor.", "formation_energy_of_this_site's_bare_vacancy,_before_any_settling_elsewhere,_by_charge_eV": {"+2": {"r²SCAN": 2.52, "HSE06": 2.61, "DD-PBE0": 3.23, "HISS": 3.65}, "0": {"r²SCAN": 3.44, "HSE06": 3.22, "DD-PBE0": 3.27, "HISS": 3.71, "HSE06, relaxed": 3.2}}, "energy_of_filling_it_from_½F₂,_with_electrons_at_the_conduction_edge_eV": {"from charge 0 to +1": {"r²SCAN": -5.27, "HSE06": -4.92, "DD-PBE0": -4.66, "HISS": -5.08, "HSE06, relaxed": -4.84}, "from charge +2 to +1": {"r²SCAN": -4.36, "HSE06": -4.31, "DD-PBE0": -4.62, "HISS": -5.02}}, "if_it_parts_into_that_vacancy_and_a_distant_ion": {"added_ions_compared_in_this_cell": 2, "formation_energy_of_the_lowest_at_−1_eV": {"r²SCAN": -2.93, "HSE06": -2.78, "DD-PBE0": -3.1, "HISS": -3.43, "HSE06, relaxed": -2.8}, "its_sum_with_the_neutral_vacancy's_eV": {"r²SCAN": 0.5, "HSE06": 0.43, "DD-PBE0": 0.16, "HISS": 0.28, "HSE06, relaxed": 0.4}, "level_(+1/−1)_with_that_sum,_from_the_conduction_edge_eV": {"r²SCAN": 1.17, "HSE06": 1.07, "DD-PBE0": 0.78, "HISS": 0.82, "HSE06, relaxed": 1.02}, "note": "The bare vacancy is shallow in r²SCAN, so the band may take its electrons."}, "note_on_the_runs": "A run of rough relaxations has up to four, with the time of all and the steps of the longest.", "run_times": ["rough r²SCAN relaxations of a search, in our DFT code, 17 runs (177 atoms): 130 to 2,995 s each on 4 vCPUs (AMD EPYC, Intel Xeon).", "relaxations with a learned potential, and not DFT (177 atoms): 7 s on one shared H100.", "r²SCAN relaxation and single point, in our DFT code, 2 runs (177 atoms): 276 to 302 s each on 8 vCPUs (AMD EPYC).", "single points in HSE06, DD-PBE0, HISS, with the search for lower states, in our DFT code (177 atoms): 52 s on one H100.", "HSE06 relaxation and single point, in our DFT code (177 atoms): 36 s on one H100.", "r²SCAN force constants by finite differences, in our DFT code, 2 runs (177 atoms): 191 to 305 s each on 8 vCPUs (AMD EPYC).", "the molecule F₂ in each method, with its modes, in our DFT code (2 atoms): 194 s on 8 vCPUs (AMD EPYC 9755).", "the molecule O₂ in each method, in our DFT code (2 atoms): 82 s on one H200.", "rough r²SCAN relaxations of a search, in our DFT code (177 atoms): 65 s on 8 vCPUs (AMD EPYC).", "single points in HSE06, DD-PBE0, HISS, with the search for lower states, in our DFT code (177 atoms): 40 s on one H200.", "HSE06 relaxation and single point, in our DFT code (177 atoms): 21 s on one H200.", "single points in r²SCAN, HSE06, DD-PBE0, HISS, with the search for lower states, in our DFT code (177 atoms): 129 s on one H200.", "single points in HSE06, with the search for lower states, in our DFT code (177 atoms): 39 s on one H200."]}